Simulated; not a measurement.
{"subject": "A step of wet etching: the Si–N bond of Si(NH₂)₂–NH in the ring Si(NH₂)₂NH(SiH₂NH)₂, attacked in water by HF, with 3 further water molecules", "context": "The cluster is a free molecule that stands for one site of silicon nitride, with no lattice to hold it. The etchant is met in dilute HF. Clusters and etchants are crossed systematically, so this needn't be a workable etch, and one step's rate isn't a film's etch rate.", "cluster_smiles": "N[Si:1]1(N)N[SiH2]N[SiH2][NH:2]1", "etchant_smiles": "[FH:3]", "numbered_atoms": "1 is the centre, 2 leaves it, and 3 or an atom like it attacks. Protons on N, O, S and halogens are free to move, so the names are of the starting forms.", "total_charge": 0, "method": {"search": "A learned potential (OrbMol-v2), with a correction for the solvent that we fitted to DFT, searched at random for the complexes, intermediates and saddles, with protons passing directly or by way of the other molecules. It kept only paths on which the named etchant breaks the named bond, though a water may bind the centre too, and which leave the cluster's other bonds whole. So an attack by another of the molecules, on another bond or on a capping group may be faster. Most of that search ran on a quicker network that we taught to copy the potential, which then refined the lowest. All structures are closed shells, so no path by way of radicals, or of the solid's own electrons and holes, was searched.", "structures_and_vibrations": "B3LYP-D4 in PySCF, in a C-PCM continuum of water with SMD's radii (but at least 2 Å for metals), then converged the lowest candidates, followed each saddle downhill to both its ends by relaxations in short steps, and gave the vibrations, by differences of its forces. Its basis is def2-SVP on H to F, and def2-TZVP on heavier atoms without the main groups' f functions, with diffuse functions on N, chalcogens and halogens. Every structure, vibration and energy here is from DFT or beyond. ", "energies": "Final energies are single points by PySCF, in the def2-TZVPD basis with density fitting, in SMD's continuum of water at 25 °C, with SMD18's radii for Br and I and at least 2 Å for each metal. Elements past Kr have def2's scalar-relativistic core potentials, and there is no other relativity, no spin–orbit coupling and no counterpoise correction. The second continuum is C-PCM, with 1.2 times the van der Waals radii (1.32 Å for H, and at least 2.4 Å for metals) and no surface tensions. The values in a vacuum are on the same structures. There most ions with two or more negative charges don't bind their last electrons, which only the basis holds in. CCSD(T) is a composite estimate of its basis limit in a vacuum, with ωB97M-V's solvation energy added: Hartree–Fock in quadruple zeta, MP2's correlation extrapolated from triple and quadruple zeta (both by PySCF), and Psi4's DLPNO-CCSD(T) less its local MP2 in triple zeta, with its normal cut-offs, but for a tight one on pairs and looser ones on triples. The bases are jun-cc-pV(n+d)Z for H, B to F and Al to Cl, cc-pwCVnZ for the d block, and aug-cc-pwCVnZ less its highest diffuse shell for the heavier p block, with core potentials from Cu on. The d block's outer cores and the heavier p block's d shells are correlated, and other cores are frozen. On 14 small reactions of ours, the local approximation was 0.014 eV (0.6% of their mean size) from canonical CCSD(T) on average, and at most 0.04 eV (3%), and bound every complex a little too weakly.", "charges_and_bond_orders": "Charges, Wiberg's bond orders (both in intrinsic atomic orbitals) and frontier levels are ωB97M-V's in SMD. Atoms are numbered by their lines in that point's own structure, and angles are in degrees.", "free_energies": "A free energy adds to each method's energy the zero-point and thermal terms of a rigid rotor and harmonic oscillator, with Grimme's free-rotor entropy for soft modes, at 1 mol/L. Each state is the lowest arrangement that was found for it, with no symmetry number or entropy of conformers, so values are for one bond. Changes of conformer and of hydrogen bonds, the moves of protons away from an intermediate's centre or within the reactants' and products' complexes, and a metal's uptake of water are all taken to be fast.", "barriers_and_rates": "The barrier is the largest rise in free energy along the path, from the separate reactants, their complex, or any intermediate that is reached before that rise's top. B3LYP-D4, with estimated thermal terms, judges which minima off the path are so reached. But where such a minimum seemed deep enough to raise the barrier, and its way in lay within about 30 kJ/mol of that top, ωB97M-V at 25 °C settles it for all methods. Every method's barrier is along the path that is lowest by ωB97M-V, which needn't be its own lowest. Rates are Eyring's, with no tunnelling or recrossing. The continuum is that of pure water at 25 °C at every temperature, which is a rough stand-in for a hot or concentrated bath, and its own entropy is counted in the energy. Bringing molecules together costs a gas's entropy here, so a barrier from the separate reactants probably grows too fast with temperature, by roughly 15 kJ/mol in 100 K, and these rates give no reliable activation energy."}, "known_errors": "These calculations missed their check against measurements, in every method. On 31 measured rates of molecules in water, ωB97M-V's barriers are 13 kJ/mol (17%) off on average, which is over a hundredfold in rate. It orders 49 of 53 clearly different pairs of molecules' rates rightly, but its differences are about as far off as the measured ones are large. Against 19 etch rates of Si, Ge and their compounds, each taken as one site's barrier, it's 27 kJ/mol (30%) off, and orders only 16 of 21 clear pairs rightly, so it doesn't predict selectivities. Its 22 activation energies are 30 kJ/mol (51%) too low on average. No molecule tested an oxidation, fluoride's attack on Si, or any bond of Si or Ge but Si–O, and nothing tested HfO₂, ZrO₂, a low-k film or any III–V compound but AlN. For Si–N bonds, ωB97M-V's barriers are 38 kJ/mol (40%) too low on average against six etch rates of silicon nitride, and they wrongly make it faster than silica in dilute HF. In our own tests, three new searches in place of the one, with an earlier and less thorough way of following them up, moved 102 barriers by 4 kJ/mol (6%) on average, 13 of them by over 10, and by at most 26. Converging and vibrating the structures again in a triple-zeta basis on every atom moved 21 smaller cases' barriers by 1.2 kJ/mol (1.4%) on average, and by at most 4. The forces leave out the grid's response. Adding it, on a finer grid, moved 34 structures' free energies by 0.3 kJ/mol on average (0.4% of a typical barrier), and by at most 3.", "separate_reactants": {"about": "The zero of every level is the cluster alone at 1 mol/L, and the etchant together with its waters at 1 mol/L, each in the continuum.", "cluster": {"centre": "Si2", "centre's_charge": 1.74, "centre's_neighbours": [{"atoms": "Si2–N8", "group": "NH(Si), which leaves", "length_ang": 1.729, "bond_order": 0.75, "charge": -1.21, "hydrogen_bonds_accepted": 0}, {"atoms": "Si2–N1", "group": "NH₂", "length_ang": 1.717, "bond_order": 0.82, "charge": -1.05, "hydrogen_bonds_accepted": 0, "angle_from_the_leaving_atom": 105}, {"atoms": "Si2–N3", "group": "NH₂", "length_ang": 1.718, "bond_order": 0.82, "charge": -1.05, "hydrogen_bonds_accepted": 0, "angle_from_the_leaving_atom": 121}, {"atoms": "Si2–N4", "group": "NH(Si)", "length_ang": 1.736, "bond_order": 0.74, "charge": -1.2, "hydrogen_bonds_accepted": 0, "angle_from_the_leaving_atom": 103}], "highest_filled_eV": -9.247, "lowest_empty_eV": 0.803}, "etchant_with_its_waters": {"molecules": "HF + 3 H₂O", "highest_filled_eV": -11.694}}, "mechanism": "associative: the centre takes a new group, and the bond breaks afterwards", "lowest_path_found": [{"point": "the reactants' complex", "molecules": "Si₃H₁₂N₅⁺ + F⁻ + 3 H₂O", "free_energy_at_25_C_kJ_per_mol": {"ωB97M-V": -1.4, "PBE0-D3(BJ)": -7.8, "r²SCAN-D4": -7.5, "LC-ωPBE-D3(BJ)": -7.6, "ωB97M-V in C-PCM": 6.4}, "energy_without_thermal_terms_by_ωB97M-V_kJ_per_mol": -65.9, "centre": "Si2", "centre's_charge": 1.77, "centre's_neighbours": [{"atoms": "Si2–N8", "group": "NH(Si), which leaves", "length_ang": 1.711, "bond_order": 0.8, "charge": -1.2, "hydrogen_bonds_accepted": 0}, {"atoms": "Si2–N1", "group": "NH₂", "length_ang": 1.691, "bond_order": 0.89, "charge": -1.04, "hydrogen_bonds_accepted": 0, "angle_from_the_leaving_atom": 118}, {"atoms": "Si2–N3", "group": "NH₃", "length_ang": 1.834, "bond_order": 0.55, "charge": -0.81, "hydrogen_bonds_accepted": 0, "angle_from_the_leaving_atom": 107}, {"atoms": "Si2–N4", "group": "NH(Si)", "length_ang": 1.697, "bond_order": 0.83, "charge": -1.2, "hydrogen_bonds_accepted": 0, "angle_from_the_leaving_atom": 108}]}, {"point": "saddle 1", "what": "Between the two ends of its descents, Si2–F9 forms.", "unstable_mode_per_cm": "139i", "that_mode_mostly_changes": ["Si2–F9"], "free_energy_at_25_C_kJ_per_mol": {"ωB97M-V": 21.4, "PBE0-D3(BJ)": 21.8, "r²SCAN-D4": 18.6, "LC-ωPBE-D3(BJ)": 19.1, "ωB97M-V in C-PCM": 26.4}, "energy_without_thermal_terms_by_ωB97M-V_kJ_per_mol": -47.7, "centre": "Si2", "centre's_charge": 1.75, "centre's_neighbours": [{"atoms": "Si2–N8", "group": "NH(Si), which leaves", "length_ang": 1.71, "bond_order": 0.8, "charge": -1.19, "hydrogen_bonds_accepted": 0}, {"atoms": "Si2–N1", "group": "NH₃", "length_ang": 1.853, "bond_order": 0.52, "charge": -0.79, "hydrogen_bonds_accepted": 0, "angle_from_the_leaving_atom": 108}, {"atoms": "Si2–N3", "group": "NH₂", "length_ang": 1.696, "bond_order": 0.88, "charge": -1.03, "hydrogen_bonds_accepted": 0, "angle_from_the_leaving_atom": 128}, {"atoms": "Si2–N4", "group": "NH(Si)", "length_ang": 1.741, "bond_order": 0.75, "charge": -1.2, "hydrogen_bonds_accepted": 0, "angle_from_the_leaving_atom": 104}, {"atoms": "Si2–F9", "group": "F", "length_ang": 2.401, "bond_order": 0.15, "charge": -0.74, "hydrogen_bonds_accepted": 1, "angle_from_the_leaving_atom": 79}]}, {"point": "intermediate 1", "what": "an adduct", "molecules": "Si₃H₁₂N₅F + 3 H₂O", "free_energy_at_25_C_kJ_per_mol": {"ωB97M-V": -27.3, "PBE0-D3(BJ)": -25.9, "r²SCAN-D4": -31.6, "LC-ωPBE-D3(BJ)": -27.5, "ωB97M-V in C-PCM": -21.0}, "energy_without_thermal_terms_by_ωB97M-V_kJ_per_mol": -106.0, "centre": "Si2", "centre's_charge": 1.75, "centre's_neighbours": [{"atoms": "Si2–N8", "group": "NH(Si), which leaves", "length_ang": 1.748, "bond_order": 0.74, "charge": -1.18, "hydrogen_bonds_accepted": 0}, {"atoms": "Si2–N1", "group": "NH₃", "length_ang": 1.995, "bond_order": 0.43, "charge": -0.78, "hydrogen_bonds_accepted": 0, "angle_from_the_leaving_atom": 91}, {"atoms": "Si2–N3", "group": "NH₂", "length_ang": 1.744, "bond_order": 0.77, "charge": -0.99, "hydrogen_bonds_accepted": 1, "angle_from_the_leaving_atom": 124}, {"atoms": "Si2–N4", "group": "NH(Si)", "length_ang": 1.771, "bond_order": 0.69, "charge": -1.16, "hydrogen_bonds_accepted": 1, "angle_from_the_leaving_atom": 113}, {"atoms": "Si2–F9", "group": "F", "length_ang": 1.734, "bond_order": 0.45, "charge": -0.64, "hydrogen_bonds_accepted": 0, "angle_from_the_leaving_atom": 91}]}, {"point": "saddle 2", "what": "Between the two ends of its descents, H17 moves from O10 to N4.", "unstable_mode_per_cm": "226i", "that_mode_mostly_changes": ["O10–H17", "N4–H17"], "free_energy_at_25_C_kJ_per_mol": {"ωB97M-V": 7.4, "PBE0-D3(BJ)": 3.4, "r²SCAN-D4": -4.4, "LC-ωPBE-D3(BJ)": 1.0, "ωB97M-V in C-PCM": 17.9}, "energy_without_thermal_terms_by_ωB97M-V_kJ_per_mol": -56.0, "note": "By ωB97M-V, with the thermal terms, it lies under a neighbouring minimum, and so is no barrier from that side.", "centre": "Si2", "centre's_charge": 1.76, "centre's_neighbours": [{"atoms": "Si2–N8", "group": "NH(Si), which leaves", "length_ang": 1.744, "bond_order": 0.74, "charge": -1.19, "hydrogen_bonds_accepted": 0}, {"atoms": "Si2–N1", "group": "NH₃", "length_ang": 1.988, "bond_order": 0.43, "charge": -0.77, "hydrogen_bonds_accepted": 0, "angle_from_the_leaving_atom": 90}, {"atoms": "Si2–N3", "group": "NH₂", "length_ang": 1.705, "bond_order": 0.88, "charge": -1.02, "hydrogen_bonds_accepted": 0, "angle_from_the_leaving_atom": 130}, {"atoms": "Si2–N4", "group": "NH₂(Si)", "length_ang": 1.848, "bond_order": 0.56, "charge": -1.02, "hydrogen_bonds_accepted": 0, "angle_from_the_leaving_atom": 109}, {"atoms": "Si2–F9", "group": "F", "length_ang": 1.713, "bond_order": 0.48, "charge": -0.64, "hydrogen_bonds_accepted": 0, "angle_from_the_leaving_atom": 92}], "other_changing_bonds": [{"atoms": "N4–H17", "length_ang": 1.161, "bond_order": 0.57}, {"atoms": "O10–H17", "length_ang": 1.398, "bond_order": 0.28}]}, {"point": "intermediate 2", "what": "an adduct", "molecules": "Si₃H₁₃N₅F⁺ + OH⁻ + 2 H₂O", "free_energy_at_25_C_kJ_per_mol": {"ωB97M-V": 14.9, "PBE0-D3(BJ)": 12.2, "r²SCAN-D4": 4.4, "LC-ωPBE-D3(BJ)": 10.2, "ωB97M-V in C-PCM": 23.1}, "energy_without_thermal_terms_by_ωB97M-V_kJ_per_mol": -56.0, "centre": "Si2", "centre's_charge": 1.76, "centre's_neighbours": [{"atoms": "Si2–N8", "group": "NH(Si), which leaves", "length_ang": 1.741, "bond_order": 0.74, "charge": -1.19, "hydrogen_bonds_accepted": 0}, {"atoms": "Si2–N1", "group": "NH₃", "length_ang": 1.972, "bond_order": 0.45, "charge": -0.77, "hydrogen_bonds_accepted": 0, "angle_from_the_leaving_atom": 91}, {"atoms": "Si2–N3", "group": "NH₂", "length_ang": 1.705, "bond_order": 0.88, "charge": -1.02, "hydrogen_bonds_accepted": 0, "angle_from_the_leaving_atom": 131}, {"atoms": "Si2–N4", "group": "NH₂(Si)", "length_ang": 1.861, "bond_order": 0.54, "charge": -0.99, "hydrogen_bonds_accepted": 0, "angle_from_the_leaving_atom": 108}, {"atoms": "Si2–F9", "group": "F", "length_ang": 1.714, "bond_order": 0.48, "charge": -0.64, "hydrogen_bonds_accepted": 0, "angle_from_the_leaving_atom": 92}]}, {"point": "saddle 3", "what": "Between the two ends of its descents, H28 moves from N3 to O12.", "unstable_mode_per_cm": "789i", "that_mode_mostly_changes": ["O12–H28", "N3–H28"], "free_energy_at_25_C_kJ_per_mol": {"ωB97M-V": 18.7, "PBE0-D3(BJ)": 13.1, "r²SCAN-D4": 6.0, "LC-ωPBE-D3(BJ)": 12.9, "ωB97M-V in C-PCM": 22.8}, "energy_without_thermal_terms_by_ωB97M-V_kJ_per_mol": -39.5, "centre": "Si2", "centre's_charge": 1.77, "centre's_neighbours": [{"atoms": "Si2–N8", "group": "NH(Si), which leaves", "length_ang": 1.739, "bond_order": 0.76, "charge": -1.19, "hydrogen_bonds_accepted": 0}, {"atoms": "Si2–N1", "group": "NH₂", "length_ang": 1.711, "bond_order": 0.84, "charge": -1.03, "hydrogen_bonds_accepted": 0, "angle_from_the_leaving_atom": 128}, {"atoms": "Si2–N3", "group": "NH₃", "length_ang": 1.828, "bond_order": 0.58, "charge": -0.87, "hydrogen_bonds_accepted": 0, "angle_from_the_leaving_atom": 114}, {"atoms": "Si2–N4", "group": "NH₂(Si)", "length_ang": 2.022, "bond_order": 0.41, "charge": -0.97, "hydrogen_bonds_accepted": 0, "angle_from_the_leaving_atom": 91}, {"atoms": "Si2–F9", "group": "F", "length_ang": 1.717, "bond_order": 0.49, "charge": -0.66, "hydrogen_bonds_accepted": 0, "angle_from_the_leaving_atom": 92}], "other_changing_bonds": [{"atoms": "N3–H28", "length_ang": 1.219, "bond_order": 0.51}, {"atoms": "O12–H28", "length_ang": 1.299, "bond_order": 0.36}]}, {"point": "intermediate 3", "what": "an adduct", "molecules": "Si₃H₁₂N₅F + 3 H₂O", "free_energy_at_25_C_kJ_per_mol": {"ωB97M-V": -7.6, "PBE0-D3(BJ)": -8.6, "r²SCAN-D4": -12.3, "LC-ωPBE-D3(BJ)": -7.9, "ωB97M-V in C-PCM": -0.7}, "energy_without_thermal_terms_by_ωB97M-V_kJ_per_mol": -82.7, "note": "It's the same molecule as intermediate 4, but for its conformer and any protons away from the centre, with a like group named as the one that leaves. So no saddle need be crossed between them.", "centre": "Si2", "centre's_charge": 1.77, "centre's_neighbours": [{"atoms": "Si2–N8", "group": "NH(Si), which leaves", "length_ang": 1.749, "bond_order": 0.74, "charge": -1.19, "hydrogen_bonds_accepted": 0}, {"atoms": "Si2–N1", "group": "NH₂", "length_ang": 1.756, "bond_order": 0.74, "charge": -1.0, "hydrogen_bonds_accepted": 1, "angle_from_the_leaving_atom": 119}, {"atoms": "Si2–N3", "group": "NH₂", "length_ang": 1.752, "bond_order": 0.75, "charge": -1.0, "hydrogen_bonds_accepted": 1, "angle_from_the_leaving_atom": 122}, {"atoms": "Si2–N4", "group": "NH₂(Si)", "length_ang": 2.071, "bond_order": 0.38, "charge": -0.96, "hydrogen_bonds_accepted": 0, "angle_from_the_leaving_atom": 91}, {"atoms": "Si2–F9", "group": "F", "length_ang": 1.719, "bond_order": 0.48, "charge": -0.66, "hydrogen_bonds_accepted": 0, "angle_from_the_leaving_atom": 92}]}, {"point": "intermediate 4", "what": "an adduct", "molecules": "Si₃H₁₂N₅F + 3 H₂O", "free_energy_at_25_C_kJ_per_mol": {"ωB97M-V": -7.3, "PBE0-D3(BJ)": -9.1, "r²SCAN-D4": -11.9, "LC-ωPBE-D3(BJ)": -7.9, "ωB97M-V in C-PCM": -0.8}, "energy_without_thermal_terms_by_ωB97M-V_kJ_per_mol": -82.6, "note": "It's the same molecule as intermediate 3, but for its conformer and any protons away from the centre, with a like group named as the one that leaves. So no saddle need be crossed between them.", "centre": "Si2", "centre's_charge": 1.77, "centre's_neighbours": [{"atoms": "Si2–N8", "group": "NH₂(Si), which leaves", "length_ang": 2.073, "bond_order": 0.38, "charge": -0.96, "hydrogen_bonds_accepted": 0}, {"atoms": "Si2–N1", "group": "NH₂", "length_ang": 1.753, "bond_order": 0.74, "charge": -1.0, "hydrogen_bonds_accepted": 1, "angle_from_the_leaving_atom": 87}, {"atoms": "Si2–N3", "group": "NH₂", "length_ang": 1.755, "bond_order": 0.74, "charge": -1.0, "hydrogen_bonds_accepted": 1, "angle_from_the_leaving_atom": 87}, {"atoms": "Si2–N4", "group": "NH(Si)", "length_ang": 1.75, "bond_order": 0.73, "charge": -1.19, "hydrogen_bonds_accepted": 0, "angle_from_the_leaving_atom": 91}, {"atoms": "Si2–F9", "group": "F", "length_ang": 1.719, "bond_order": 0.48, "charge": -0.66, "hydrogen_bonds_accepted": 0, "angle_from_the_leaving_atom": 176}]}, {"point": "saddle 4", "what": "Between the two ends of its descents, Si2–N8 breaks.", "unstable_mode_per_cm": "157i", "that_mode_mostly_changes": ["Si2–N8"], "free_energy_at_25_C_kJ_per_mol": {"ωB97M-V": -8.5, "PBE0-D3(BJ)": -6.9, "r²SCAN-D4": -10.3, "LC-ωPBE-D3(BJ)": -5.1, "ωB97M-V in C-PCM": -2.6}, "energy_without_thermal_terms_by_ωB97M-V_kJ_per_mol": -75.6, "note": "By ωB97M-V, with the thermal terms, it lies under a neighbouring minimum, and so is no barrier from that side.", "centre": "Si2", "centre's_charge": 1.81, "centre's_neighbours": [{"atoms": "Si2–N8", "group": "NH₂(Si), which leaves", "length_ang": 2.457, "bond_order": 0.2, "charge": -0.99, "hydrogen_bonds_accepted": 0}, {"atoms": "Si2–N1", "group": "NH₂", "length_ang": 1.735, "bond_order": 0.78, "charge": -1.0, "hydrogen_bonds_accepted": 1, "angle_from_the_leaving_atom": 81}, {"atoms": "Si2–N3", "group": "NH₂", "length_ang": 1.736, "bond_order": 0.77, "charge": -1.0, "hydrogen_bonds_accepted": 1, "angle_from_the_leaving_atom": 81}, {"atoms": "Si2–N4", "group": "NH(Si)", "length_ang": 1.729, "bond_order": 0.74, "charge": -1.2, "hydrogen_bonds_accepted": 0, "angle_from_the_leaving_atom": 88}, {"atoms": "Si2–F9", "group": "F", "length_ang": 1.674, "bond_order": 0.54, "charge": -0.63, "hydrogen_bonds_accepted": 0, "angle_from_the_leaving_atom": 172}]}, {"point": "the products' complex", "molecules": "Si₃H₁₄N₅OF + 2 H₂O", "free_energy_at_25_C_kJ_per_mol": {"ωB97M-V": -83.9, "PBE0-D3(BJ)": -76.8, "r²SCAN-D4": -88.6, "LC-ωPBE-D3(BJ)": -80.3, "ωB97M-V in C-PCM": -78.4}, "energy_without_thermal_terms_by_ωB97M-V_kJ_per_mol": -152.5, "centre": "Si2", "centre's_charge": 1.8, "centre's_neighbours": [{"atoms": "Si2–N8", "group": "NH₂(Si), which leaves", "length_ang": 3.766, "bond_order": 0, "charge": -1.01, "hydrogen_bonds_accepted": 1}, {"atoms": "Si2–N1", "group": "NH₃", "length_ang": 2.007, "bond_order": 0.41, "charge": -0.77, "hydrogen_bonds_accepted": 0}, {"atoms": "Si2–N3", "group": "NH₂", "length_ang": 1.719, "bond_order": 0.82, "charge": -1.04, "hydrogen_bonds_accepted": 0}, {"atoms": "Si2–N4", "group": "NH(Si)", "length_ang": 1.746, "bond_order": 0.72, "charge": -1.18, "hydrogen_bonds_accepted": 0}, {"atoms": "Si2–F9", "group": "F", "length_ang": 1.72, "bond_order": 0.47, "charge": -0.65, "hydrogen_bonds_accepted": 0}, {"atoms": "Si2–O10", "group": "OH", "length_ang": 1.685, "bond_order": 0.67, "charge": -0.91, "hydrogen_bonds_accepted": 1}], "imaginary_modes_counted_as_real_per_cm": ["6i"]}], "ways_into_side_wells": [{"from": "the reactants' complex", "to": "an adduct", "point": "saddle 5", "what": "Between the two ends of its descents, Si2–O11 forms.", "unstable_mode_per_cm": "104i", "that_mode_mostly_changes": ["Si2–O11"], "free_energy_at_25_C_kJ_per_mol": {"ωB97M-V": 30.1, "PBE0-D3(BJ)": 34.7, "r²SCAN-D4": 30.1, "LC-ωPBE-D3(BJ)": 29.0, "ωB97M-V in C-PCM": 37.8}, "energy_without_thermal_terms_by_ωB97M-V_kJ_per_mol": -32.4, "centre": "Si2", "centre's_charge": 1.73, "centre's_neighbours": [{"atoms": "Si2–N8", "group": "NH(Si), which leaves", "length_ang": 1.717, "bond_order": 0.78, "charge": -1.19, "hydrogen_bonds_accepted": 0}, {"atoms": "Si2–N1", "group": "NH₃", "length_ang": 1.919, "bond_order": 0.48, "charge": -0.77, "hydrogen_bonds_accepted": 0, "angle_from_the_leaving_atom": 96}, {"atoms": "Si2–N3", "group": "NH₂", "length_ang": 1.694, "bond_order": 0.9, "charge": -1.02, "hydrogen_bonds_accepted": 0, "angle_from_the_leaving_atom": 126}, {"atoms": "Si2–N4", "group": "NH(Si)", "length_ang": 1.706, "bond_order": 0.79, "charge": -1.21, "hydrogen_bonds_accepted": 0, "angle_from_the_leaving_atom": 109}, {"atoms": "Si2–O11", "group": "OH₂", "length_ang": 2.408, "bond_order": 0.16, "charge": -0.76, "hydrogen_bonds_accepted": 0, "angle_from_the_leaving_atom": 83}]}, {"from": "an adduct", "to": "an adduct", "point": "saddle 6", "what": "Between the two ends of its descents, H28 moves from O11 to F9.", "unstable_mode_per_cm": "71, which isn't imaginary", "that_mode_mostly_changes": ["O11–H28", "F9–H28"], "free_energy_at_25_C_kJ_per_mol": {"ωB97M-V": 7.7, "PBE0-D3(BJ)": 8.9, "r²SCAN-D4": 3.3, "LC-ωPBE-D3(BJ)": 1.6, "ωB97M-V in C-PCM": 15.0}, "energy_without_thermal_terms_by_ωB97M-V_kJ_per_mol": -56.5, "centre": "Si2", "centre's_charge": 1.7, "centre's_neighbours": [{"atoms": "Si2–N8", "group": "NH(Si), which leaves", "length_ang": 1.766, "bond_order": 0.69, "charge": -1.17, "hydrogen_bonds_accepted": 1}, {"atoms": "Si2–N1", "group": "NH₃", "length_ang": 2.027, "bond_order": 0.41, "charge": -0.76, "hydrogen_bonds_accepted": 0, "angle_from_the_leaving_atom": 90}, {"atoms": "Si2–N3", "group": "NH₂", "length_ang": 1.715, "bond_order": 0.85, "charge": -1.03, "hydrogen_bonds_accepted": 0, "angle_from_the_leaving_atom": 124}, {"atoms": "Si2–N4", "group": "NH(Si)", "length_ang": 1.751, "bond_order": 0.72, "charge": -1.19, "hydrogen_bonds_accepted": 0, "angle_from_the_leaving_atom": 112}, {"atoms": "Si2–O11", "group": "OH₂", "length_ang": 1.815, "bond_order": 0.47, "charge": -0.78, "hydrogen_bonds_accepted": 0, "angle_from_the_leaving_atom": 89}], "other_changing_bonds": [{"atoms": "F9–H28", "length_ang": 1.145, "bond_order": 0.4}, {"atoms": "O11–H28", "length_ang": 1.204, "bond_order": 0.42}]}, {"from": "an adduct", "to": "an adduct", "point": "saddle 7", "what": "Between the two ends of its descents, H13 moves from O12 to N8 and H30 moves from F9 to O12.", "unstable_mode_per_cm": "355i", "that_mode_mostly_changes": ["N8–H13", "F9–H30", "O12–H30", "O12–H13"], "free_energy_at_25_C_kJ_per_mol": {"ωB97M-V": 18.2, "PBE0-D3(BJ)": 10.8, "r²SCAN-D4": 1.1, "LC-ωPBE-D3(BJ)": 11.4, "ωB97M-V in C-PCM": 30.1}, "energy_without_thermal_terms_by_ωB97M-V_kJ_per_mol": -49.5, "centre": "Si2", "centre's_charge": 1.72, "centre's_neighbours": [{"atoms": "Si2–N8", "group": "NH(Si), which leaves", "length_ang": 1.871, "bond_order": 0.56, "charge": -1.11, "hydrogen_bonds_accepted": 1}, {"atoms": "Si2–N1", "group": "NH₂", "length_ang": 1.75, "bond_order": 0.76, "charge": -1.0, "hydrogen_bonds_accepted": 1, "angle_from_the_leaving_atom": 93}, {"atoms": "Si2–N3", "group": "NH₃", "length_ang": 2.096, "bond_order": 0.36, "charge": -0.77, "hydrogen_bonds_accepted": 0, "angle_from_the_leaving_atom": 177}, {"atoms": "Si2–N4", "group": "NH(Si)", "length_ang": 1.741, "bond_order": 0.77, "charge": -1.18, "hydrogen_bonds_accepted": 0, "angle_from_the_leaving_atom": 97}, {"atoms": "Si2–O10", "group": "OH", "length_ang": 1.678, "bond_order": 0.69, "charge": -0.94, "hydrogen_bonds_accepted": 0, "angle_from_the_leaving_atom": 95}], "other_changing_bonds": [{"atoms": "N8–H13", "length_ang": 1.499, "bond_order": 0.27}, {"atoms": "F9–H30", "length_ang": 1.2, "bond_order": 0.36}, {"atoms": "O12–H13", "length_ang": 1.089, "bond_order": 0.57}, {"atoms": "O12–H30", "length_ang": 1.154, "bond_order": 0.48}]}], "net_reaction": {"about": "That bond's reaction with the neutral reagent, between separate molecules in the continuum with no explicit water, each at 1 mol/L but for water, which is pure. Against eight measured equilibria, ωB97M-V's net reactions are 28 kJ/mol (109%) too favourable for the four in which HF replaces a borate's OH, and 6 (47%) off on average for the rest. Against the NBS tables (Wagman et al., J. Phys. Chem. Ref. Data 11, Suppl. 2, 1982), ωB97M-V in SMD hydrates a lone HF 14 kJ/mol (43%) too weakly, and a water 4 kJ/mol (16%) too strongly, which by itself makes the side with HF too high.", "smiles": "F + N[Si]1(N)N[SiH2]N[SiH2]N1 >> N[SiH2]N[SiH2]N[Si](N)(N)F", "free_energy_at_25_C_kJ_per_mol": {"ωB97M-V": -69.5, "PBE0-D3(BJ)": -67.0, "r²SCAN-D4": -74.3, "LC-ωPBE-D3(BJ)": -65.8, "CCSD(T)": -63.2, "ωB97M-V in C-PCM": -68.6}, "energy_without_thermal_terms_by_ωB97M-V_kJ_per_mol": -107.5}, "other_saddles_or_held_points": {"about": "These are the structures' own B3LYP-D4 energies, with no thermal terms, above the reactants' complex. None is on the paths above.", "list": [{"between": ["the products' complex", "an adduct"], "is_a_saddle": true, "energy_kJ_per_mol": 8.8, "changing_bonds_ang": ["Si–N 2.53"]}, {"between": ["an adduct", "an adduct"], "is_a_saddle": true, "energy_kJ_per_mol": 10.2, "changing_bonds_ang": ["N–H 1.25", "O–H 1.27"]}, {"between": ["an adduct", "an adduct"], "is_a_saddle": true, "energy_kJ_per_mol": 11.7, "changing_bonds_ang": ["N–H 1.30", "O–H 1.22"]}, {"between": ["an adduct", "an adduct"], "is_a_saddle": true, "energy_kJ_per_mol": 17.4, "changing_bonds_ang": ["Si–F 2.47"]}, {"between": ["an adduct", "an adduct"], "is_a_saddle": true, "energy_kJ_per_mol": 40.2, "changing_bonds_ang": ["N–H 1.36", "F–H 1.18", "O–H 1.17", "O–H 1.17"]}, {"between": ["intermediate 4", "an adduct"], "is_a_saddle": true, "energy_kJ_per_mol": 42.8, "changing_bonds_ang": ["N–H 1.18", "O–H 1.35"]}]}, "starts_in_the_search": 10059, "doubts": ["Some of these results are doubtful; see the notes after them."], "series": ["Si(NH₂)₂ in a ring of NH and SiH₂, in which what changes is the ring's size", "Si(NH₂)₂–NH in the ring Si(NH₂)₂NH(SiH₂NH)₂ with each etchant"], "structures_ang": {"the separate cluster": ["N -1.972 -1.270 1.023", "Si -0.538 -1.023 0.110", "N -0.107 -2.603 -0.409", "N 0.904 -0.410 0.858", "Si 1.445 1.198 1.162", "N 0.915 2.140 -0.181", "Si 0.084 1.504 -1.559", "N -0.930 0.209 -1.038", "H -2.522 -0.470 1.327", "H -2.019 -2.021 1.708", "H -0.824 -3.228 -0.771", "H 0.777 -2.756 -0.890", "H 1.495 -1.135 1.268", "H 0.911 1.803 2.416", "H 2.924 1.151 1.323", "H 0.984 3.156 -0.107", "H -0.739 2.572 -2.177", "H 1.061 1.038 -2.584", "H -1.848 0.144 -1.478"], "the reactants' complex": ["N 2.296 1.902 -0.226", "Si 0.782 1.232 0.120", "N 1.200 0.012 1.425", "N 0.104 0.364 -1.171", "Si -1.562 0.167 -1.576", "N -2.461 0.699 -0.185", "Si -2.139 2.114 0.765", "N -0.417 2.273 0.758", "F 2.286 -2.111 0.287", "O 2.273 -1.444 -2.223", "O -0.074 -3.204 0.331", "O -1.386 -1.313 1.860", "H 2.414 2.560 -0.993", "H 2.997 2.046 0.498", "H 1.734 -0.814 1.021", "H 1.741 0.400 2.205", "H 0.769 -0.229 -1.688", "H -1.917 0.941 -2.796", "H -1.876 -1.258 -1.842", "H -3.438 0.393 -0.171", "H -2.703 1.905 2.123", "H -2.751 3.355 0.221", "H -0.056 3.124 1.193", "H 0.846 -2.816 0.291", "H 2.316 -1.751 -1.274", "H 1.968 -2.214 -2.724", "H -0.991 -2.035 1.310", "H -0.408 -3.151 -0.577", "H -1.873 -0.757 1.220", "H 0.325 -0.389 1.818"], "saddle 1": ["N 1.877 0.004 0.187", "Si 0.765 0.511 -1.207", "N 1.652 0.572 -2.652", "N 0.489 2.190 -0.839", "Si -0.501 2.964 0.336", "N -1.689 1.773 0.764", "Si -2.197 0.529 -0.344", "N -0.763 -0.211 -0.949", "F 1.288 -1.802 -1.577", "O 0.124 0.074 2.477", "O 0.348 -3.585 -0.043", "O -0.812 -2.484 2.146", "H 1.357 0.016 1.093", "H 2.207 -0.953 0.016", "H 1.577 1.379 -3.267", "H 1.886 -0.286 -3.140", "H 1.086 2.832 -1.362", "H -1.076 4.205 -0.251", "H 0.217 3.370 1.574", "H -2.378 2.058 1.465", "H -3.030 1.099 -1.437", "H -3.014 -0.472 0.380", "H 0.717 -2.891 -0.679", "H -0.281 -4.106 -0.564", "H -0.221 -0.850 2.394", "H 2.692 0.619 0.286", "H -0.783 -1.221 -1.084", "H -0.586 -3.071 2.883", "H -0.558 0.631 2.048", "H -0.391 -2.896 1.346"], "intermediate 1": ["N -0.198 -0.263 -2.037", "Si 0.407 0.697 -0.397", "N 2.025 0.158 -0.757", "N -0.724 -0.251 0.582", "Si -1.646 0.601 1.791", "N -1.999 2.218 1.280", "Si -1.149 3.208 0.132", "N -0.287 2.197 -0.968", "F 0.957 1.469 1.055", "O 0.420 -3.147 -1.833", "O 2.329 -2.542 0.041", "O 0.566 -2.234 2.166", "H 0.255 0.088 -2.888", "H 0.146 -1.503 1.639", "H 2.774 0.654 -0.276", "H 2.278 -1.582 -0.216", "H -1.308 -0.910 0.065", "H -0.926 0.596 3.092", "H -2.914 -0.148 1.999", "H -2.644 2.725 1.891", "H -0.257 4.167 0.839", "H -2.121 4.024 -0.645", "H -0.655 2.215 -1.918", "H -0.300 -3.618 -1.389", "H 0.971 -1.792 2.928", "H 1.115 -3.028 -1.136", "H -0.008 -1.282 -2.001", "H 1.805 -2.567 0.874", "H 2.293 0.006 -1.728", "H -1.205 -0.156 -2.187"], "saddle 2": ["N 0.905 0.311 -1.307", "Si 1.172 0.308 0.664", "N 2.668 -0.467 0.402", "N -0.391 -0.660 0.847", "Si -1.839 0.384 1.122", "N -1.485 1.645 2.227", "Si -0.149 2.730 1.978", "N 0.782 2.006 0.718", "F 1.382 0.238 2.362", "O -0.935 -2.240 -1.091", "O -2.053 -0.656 -2.893", "O 1.310 -2.475 -2.378", "H 1.533 0.986 -1.756", "H 0.437 -2.514 -1.867", "H 3.065 -0.702 -0.502", "H 3.287 -0.696 1.174", "H -0.633 -1.392 -0.021", "H -2.915 -0.472 1.658", "H -2.166 0.882 -0.230", "H -1.973 1.641 3.124", "H 0.549 2.925 3.271", "H -0.571 4.067 1.484", "H 0.824 2.544 -0.146", "H -0.274 -1.268 1.666", "H -1.454 -2.998 -0.786", "H -1.666 -1.269 -2.194", "H 1.107 -0.605 -1.742", "H -2.437 0.076 -2.390", "H 1.962 -2.896 -1.798", "H -0.043 0.569 -1.597"], "intermediate 2": ["N 0.935 0.248 -1.334", "Si 1.168 0.322 0.622", "N 2.690 -0.418 0.418", "N -0.377 -0.695 0.839", "Si -1.850 0.308 1.206", "N -1.470 1.599 2.263", "Si -0.193 2.727 1.914", "N 0.711 2.002 0.635", "F 1.351 0.304 2.326", "O -1.010 -2.214 -1.208", "O -1.751 -0.256 -2.778", "O 1.315 -2.573 -2.280", "H 1.542 0.934 -1.794", "H 0.393 -2.553 -1.852", "H 3.112 -0.670 -0.470", "H 3.298 -0.605 1.209", "H -0.633 -1.362 -0.009", "H -2.841 -0.590 1.829", "H -2.286 0.770 -0.125", "H -1.870 1.572 3.203", "H 0.550 2.996 3.168", "H -0.695 4.026 1.396", "H 0.709 2.516 -0.244", "H -0.211 -1.327 1.631", "H -1.601 -2.949 -0.995", "H -1.558 -1.049 -2.180", "H 1.195 -0.676 -1.722", "H -2.492 0.201 -2.353", "H 1.885 -3.019 -1.637", "H -0.018 0.429 -1.678"], "saddle 3": ["N 1.411 0.186 2.259", "Si 0.027 0.773 1.441", "N -1.438 -0.311 1.314", "N 0.688 -0.157 -0.229", "Si 1.975 0.613 -1.198", "N 1.227 2.014 -1.831", "Si -0.011 2.907 -1.014", "N -0.140 2.277 0.583", "F -0.579 1.476 2.885", "O 0.800 -3.021 0.387", "O -1.467 -3.212 -1.143", "O -2.005 -0.655 -1.106", "H 2.183 -0.319 1.839", "H 1.585 0.425 3.230", "H -2.207 0.026 1.899", "H -1.229 -1.260 1.642", "H -0.010 -3.160 -0.169", "H 3.108 0.846 -0.276", "H 2.405 -0.280 -2.297", "H 1.406 2.239 -2.811", "H -1.273 2.808 -1.799", "H 0.311 4.354 -0.907", "H -0.440 3.007 1.231", "H 0.924 -1.131 0.042", "H 1.495 -3.534 -0.051", "H -1.765 -2.245 -1.166", "H -2.180 -3.690 -0.694", "H -1.818 -0.445 0.163", "H -0.144 -0.268 -0.838", "H -2.843 -0.265 -1.389"], "intermediate 3": ["N 0.707 0.804 -1.374", "Si 0.912 0.485 0.341", "N 1.372 -1.126 0.853", "N -1.047 -0.186 0.368", "Si -2.346 1.044 0.446", "N -2.185 1.760 1.990", "Si -0.640 2.096 2.697", "N 0.538 1.744 1.497", "F 2.556 0.975 0.233", "O 1.216 -2.911 -1.329", "O 1.992 -0.951 -3.130", "O -1.351 -2.102 -1.853", "H 1.543 -0.326 -2.488", "H 1.605 -2.369 -2.052", "H 2.328 -1.199 1.199", "H 0.760 -1.634 1.489", "H -1.159 -0.815 -0.452", "H -3.675 0.406 0.322", "H -2.107 1.941 -0.705", "H -3.012 1.788 2.587", "H -0.512 1.291 3.945", "H -0.476 3.521 3.085", "H 1.330 2.385 1.565", "H -1.167 -0.808 1.176", "H 1.305 -2.312 -0.537", "H -1.985 -2.796 -1.619", "H -0.231 0.896 -1.758", "H 2.927 -0.698 -3.112", "H -0.458 -2.501 -1.687", "H 1.257 1.599 -1.699"], "intermediate 4": ["N 1.027 -1.451 0.221", "Si 0.372 -0.383 -1.005", "N 1.005 1.246 -1.171", "N -0.993 -0.914 -1.961", "Si -2.658 -0.541 -2.154", "N -3.334 -0.464 -0.560", "Si -2.366 -0.580 0.844", "N -0.885 0.354 0.470", "F 1.509 -0.970 -2.153", "O 2.843 -0.206 1.955", "O 0.552 0.856 3.017", "O 3.256 1.988 0.316", "H 1.534 -2.250 -0.156", "H 2.257 -0.682 1.303", "H 1.429 1.420 -2.082", "H 0.401 2.034 -0.947", "H -0.662 -1.515 -2.718", "H -2.930 0.754 -2.839", "H -3.265 -1.608 -2.992", "H -4.291 -0.129 -0.450", "H -3.078 0.013 1.998", "H -1.891 -1.938 1.186", "H -1.181 1.300 0.201", "H 0.408 -1.786 0.957", "H 3.145 0.580 1.444", "H 2.460 1.697 -0.218", "H 1.424 0.468 2.749", "H 0.222 0.272 3.715", "H -0.313 0.499 1.325", "H 4.003 1.937 -0.299"], "saddle 4": ["N 1.154 -1.480 0.206", "Si 0.495 -0.591 -1.131", "N 0.878 1.084 -1.380", "N -0.967 -1.181 -1.842", "Si -2.491 -0.474 -2.214", "N -3.240 -0.098 -0.701", "Si -2.454 -0.348 0.805", "N -0.856 0.373 0.681", "F 1.604 -1.180 -2.238", "O 2.892 0.011 1.849", "O 0.673 0.391 3.422", "O 2.817 2.286 0.265", "H 1.695 -2.298 -0.077", "H 2.347 -0.539 1.225", "H 1.275 1.259 -2.305", "H 0.153 1.778 -1.211", "H -0.842 -2.109 -2.252", "H -2.384 0.769 -3.024", "H -3.257 -1.468 -3.008", "H -4.115 0.427 -0.695", "H -3.295 0.268 1.861", "H -2.214 -1.770 1.149", "H -0.925 1.381 0.516", "H 0.529 -1.749 0.963", "H 2.987 0.864 1.364", "H 2.158 1.842 -0.339", "H 1.521 0.260 2.928", "H 0.556 -0.425 3.931", "H -0.291 0.275 1.536", "H 3.598 2.443 -0.287"], "the products' complex": ["N 0.337 2.471 0.321", "Si 0.316 0.755 1.363", "N 0.551 1.693 2.785", "N 1.589 0.143 0.337", "Si 2.274 -1.430 0.310", "N 1.133 -2.638 -0.196", "Si -0.308 -2.490 -1.117", "N -1.678 -2.078 -0.112", "F 0.307 -0.703 2.275", "O -1.250 0.517 0.787", "O -2.517 1.582 -1.336", "O -0.087 1.686 -2.616", "H 0.259 2.296 -0.692", "H 1.189 3.020 0.465", "H 0.645 1.259 3.698", "H 0.669 2.699 2.819", "H 1.957 0.758 -0.386", "H 2.838 -1.888 1.605", "H 3.411 -1.342 -0.652", "H 1.366 -3.593 0.083", "H -0.204 -1.395 -2.111", "H -0.511 -3.780 -1.829", "H -2.563 -1.965 -0.613", "H -1.011 1.604 -2.275", "H -1.436 -0.442 0.577", "H -0.449 3.076 0.575", "H -2.089 1.206 -0.520", "H -3.148 0.906 -1.625", "H -1.844 -2.708 0.676", "H 0.257 0.780 -2.597"], "saddle 5": ["N -1.540 0.397 -2.348", "Si -0.347 -0.151 -0.949", "N -1.244 -1.537 -0.571", "N -0.388 1.227 0.055", "Si 0.769 2.508 0.016", "N 2.320 1.883 -0.433", "Si 2.621 0.562 -1.500", "N 1.082 -0.114 -1.901", "F -0.108 -1.206 2.968", "O -1.864 0.664 2.630", "O 1.120 -1.080 0.719", "O -1.206 -3.393 2.081", "H -1.592 -0.264 -3.133", "H -2.501 0.528 -2.010", "H -2.157 -1.711 -0.985", "H -1.060 -2.147 0.222", "H -0.949 1.146 0.914", "H 0.334 3.554 -0.952", "H 0.859 3.139 1.355", "H 3.128 2.285 0.045", "H 3.242 0.969 -2.791", "H 3.576 -0.380 -0.860", "H 0.987 -0.416 -2.872", "H -1.247 1.297 -2.743", "H 0.672 -1.127 1.616", "H -1.740 1.319 3.331", "H 1.390 -1.988 0.517", "H -2.150 -3.358 2.292", "H -0.824 -2.560 2.472", "H -1.185 -0.047 2.812"], "saddle 6": ["N -2.644 0.723 -0.601", "Si -0.858 -0.152 -0.213", "N -1.712 -1.630 -0.054", "N -0.231 0.460 -1.728", "Si 1.270 1.302 -1.828", "N 1.584 2.118 -0.330", "Si 0.923 1.812 1.242", "N -0.596 0.981 1.116", "F 1.161 -2.123 2.151", "O 1.748 -2.516 -1.807", "O 0.733 -0.938 0.169", "O -0.697 -0.654 3.515", "H -3.313 0.627 0.171", "H -0.025 -1.297 3.203", "H -2.717 -1.746 -0.140", "H -1.245 -2.494 0.202", "H 2.420 -2.001 -2.282", "H 1.184 2.275 -2.950", "H 2.411 0.396 -2.146", "H 2.449 2.665 -0.322", "H 1.888 1.046 2.074", "H 0.673 3.097 1.949", "H -1.378 1.603 1.322", "H -0.906 0.744 -2.437", "H 1.096 -1.503 -0.559", "H 2.231 -3.278 -1.450", "H -2.541 1.727 -0.777", "H 0.945 -1.534 1.193", "H -0.747 -0.038 2.747", "H -3.102 0.328 -1.428"], "saddle 7": ["N 0.091 1.927 0.304", "Si -0.622 0.378 -0.093", "N -1.993 1.509 -1.204", "N -2.000 -0.311 0.717", "Si -2.123 -1.612 1.843", "N -0.882 -2.770 1.512", "Si 0.677 -2.310 0.942", "N 0.685 -0.567 0.855", "F 2.363 -0.019 -2.435", "O -0.256 -0.318 -1.575", "O 1.640 2.643 -2.014", "O 2.998 -0.038 -0.173", "H 2.034 -0.223 0.297", "H -0.501 2.754 0.348", "H -2.597 2.132 -0.658", "H -2.610 0.900 -1.748", "H -2.911 0.077 0.475", "H -2.019 -1.121 3.249", "H -3.459 -2.250 1.712", "H -1.055 -3.740 1.778", "H 0.980 -2.865 -0.399", "H 1.750 -2.761 1.867", "H 0.781 -0.181 1.801", "H 1.118 2.429 -1.200", "H 0.679 -0.312 -1.866", "H 0.757 1.957 1.074", "H -1.499 2.094 -1.882", "H 1.942 1.764 -2.317", "H 3.281 0.853 0.090", "H 2.753 -0.021 -1.301"]}, "notes_on_the_results": {"doubts": ["For saddle 6: the surface is so flat that the vibrations don't confirm it as a saddle."]}, "run_times": ["search by a learned potential (OrbMol-v2) plus a model of solvation (30 atoms): 1,116 s on 32 vCPUs (AMD EPYC).", "convergence of saddles, with the descents to their ends, by B3LYP-D4 in C-PCM water, in PySCF, 13 runs (30 atoms): 275 to 1,007 s each on 16 vCPUs (AMD EPYC, Intel Xeon).", "relaxation of the lowest candidates by B3LYP-D4 in C-PCM water, in PySCF, 6 runs (30 atoms): 213 to 501 s each on 16 vCPUs (AMD EPYC, Intel Xeon).", "vibrations by B3LYP-D4 in C-PCM water, in PySCF, 13 runs (30 atoms): 570 to 1,045 s each on 32 vCPUs (AMD EPYC, Intel Xeon).", "def2-TZVPD single points in PySCF, in four functionals in SMD water, and in ωB97M-V also in C-PCM and a vacuum, 17 runs (30 atoms): 487 to 1,209 s each on 8 vCPUs (AMD EPYC, Intel Xeon).", "search by a learned potential (OrbMol-v2) plus a model of solvation, 4 runs (11 to 21 atoms): 125 to 296 s each on 16 vCPUs (AMD EPYC).", "relaxation of the lowest candidates by B3LYP-D4 in C-PCM water, in PySCF, 2 runs (19 to 21 atoms): 188 to 500 s each on 8 vCPUs (AMD EPYC).", "vibrations by B3LYP-D4 in C-PCM water, in PySCF, 2 runs (19 to 21 atoms): 289 to 396 s each on 16 vCPUs (AMD EPYC).", "relaxation of the lowest candidates by B3LYP-D4 in C-PCM water, in PySCF, 6 runs (2 to 11 atoms): 12 to 117 s each on 4 vCPUs (AMD EPYC, Intel Xeon).", "vibrations by B3LYP-D4 in C-PCM water, in PySCF, 3 runs (2 to 11 atoms): 7 to 113 s each on 4 vCPUs (AMD EPYC, Intel Xeon).", "def2-TZVPD single points in PySCF, in four functionals in SMD water, and in ωB97M-V also in C-PCM and a vacuum, 5 runs (2 to 21 atoms): 11 to 404 s each on 4 vCPUs (AMD EPYC, Intel Xeon).", "search by a learned potential (OrbMol-v2) plus a model of solvation (2 atoms): 11 s on 4 vCPUs (AMD EPYC)."]}